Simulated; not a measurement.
{"formula": "MnGa2S4", "space_group": "I-4", "property": "Bader charges", "method": {"name": "r²SCAN, with Bader's analysis of the density", "program": "our DFT code", "known_error": "In our tests on over 100 crystals, our DFT code's and VASP's mean charges of an element differed by 0.01 e in the median, and by about 0.3 e at most, in perchlorates, where our DFT code's match a calculation with all the electrons."}, "notes": ["A Bader charge is not an oxidation state: in a salt it's usually smaller, and in an alloy it also counts how the atoms share the space.", "Our own script averages the atoms' charges, and gives any maximum of the density on a bond between two like atoms of a non-metal or metalloid to those atoms.", "The remaining notes are on the crystal's structure and ground state.", "r²SCAN can choose the wrong magnetic order, or give one to a crystal that really has none."], "caution": "The crystal's structure or ground state is in some doubt; see the notes after the results.", "structure": {"cell": {"a": 5.458, "c": 10.278}, "sites": [["Mn", "2a", 0, 0, 0], ["Ga", "2b", 0, 0, 0.5], ["Ga", "2c", 0, 0.5, 0.25], ["S", "8g", 0.2393, 0.24, 0.369]], "relaxed_in": "r²SCAN", "starting_structure": "a calculated one from the Materials Project"}, "values": {"mean_charges_e": {"Mn": 1.24, "Ga": 1.32, "S": -0.97}, "mean_basin_volumes_Å3": {"Mn": 14.1, "Ga": 12.5, "S": 28.5}}, "ground_state": {"method": "r²SCAN", "program": "our DFT code", "energy_above_hull_meV_per_atom": 0, "magnetic_order": "antiferromagnetic"}, "notes_on_the_results": {"notes": ["The remaining notes are on the crystal's structure and ground state.", "Without a U, the gap in r²SCAN of a compound with moments on an open d shell can be several times too narrow."]}, "run_times": {"this_property": ["Our DFT code, r²SCAN single point with Bader charges (14 atoms, 128 k-points, spin-polarised): 27 s on 16 vCPUs (AMD EPYC)."]}}